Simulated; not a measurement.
{"formula": "La5Co2B6", "space_group": "R-3m", "property": "optical response and colour of a metal", "method": {"name": "r²SCAN", "program": "dft", "known_error": "In our tests on 21 metals, its reflectance near 633 nm missed the measured one by 4 percentage points in the median, but by 19 to 28 in copper, TiN and AuAl₂, and in an earlier test by 38 in VN."}, "notes": ["The spectrum is that of independent particles, without local fields or spin–orbit coupling. The free electrons' damping isn't calculated, but taken as 0.1 eV. The transitions between bands are smeared by 0.1 eV, and their lifetimes, which would smooth peaks and dips, are left out.", "A reflectance is a flat surface's at normal incidence, and the colour is that of its mirror reflection in daylight. They and ε are means over polarisations. The film is free-standing and has that mean ε, and the sunlight is AM1.5G. The sphere is far smaller than the wavelength, and a value for a range is a mean over photon energy.", "r²SCAN misplaces the f levels of La, so the transitions from or to them are unreliable.", "The lowest plasmon is taken as the first energy at which ε₁ rises through zero with an ε₂ under 2, or under 5 if that zero is sharp. The strongest peak of energy loss can lie far higher. Over 8 eV ε₁ often grazes zero, so the plasmon can be many eV wide, and another zero could have counted. Its energy hasn't been tested against measurement.", "The remaining notes are on the crystal's structure and ground state.", "r²SCAN puts the magnetic metals Cr, Fe and Co too low in energy beside many of their compounds, so one that has been made can seem unstable, most of all where that element is among its competing phases."], "structure": {"cell": {"a": 5.44, "c": 25.928}, "sites": [["La", "3a", 0, 0, 0], ["La", "6c", 0, 0, 0.2488], ["La", "6c", 0, 0, 0.4187], ["Co", "6c", 0, 0, 0.1245], ["B", "18g", 0.3334, 0, 0.5]], "relaxed_in": "r²SCAN", "starting_structure": "a calculated one, made by putting other elements into a structure from the Materials Project or the Crystallography Open Database and relaxing it with the learned potential PET-OMat"}, "values": {"unscreened_plasma_energy_of_free_electrons_eV": 2.28, "least_unscreened_plasma_energy_over_polarisations_eV": 1.43, "polarisation_of_plasmon_and_onset": "across c", "lowest_plasmon_eV": 9.02, "interband_onset_eV": null, "reflectance_percent": {"450 nm": 59, "550 nm": 57, "633 nm": 57, "650 nm": 57}, "permittivity_at_633_nm": {"ε1": 7.6, "ε2": 31}, "interband_ε2": {"0.5 eV": 32, "0.75 eV": 24, "1 eV": 20, "1.25 eV": 21, "1.5 eV": 26, "2 eV": 30, "3 eV": 17, "5 eV": 7.5}, "colour_CIELAB": {"L*": 80, "a*": 1, "b*": -1, "C*": 2}, "sunlight_absorbed_by_an_opaque_piece_percent": 45, "daylight_through_a_10_nm_film_percent": 16, "width_of_hyperbolic_range_eV": 0.0, "absorption_of_a_small_sphere_in_water_um2_per_um3": {"400 to 700 nm": 11, "700 to 1350 nm": 3.2}, "mean_interband_ε2_from_800_to_2500_nm": 24}, "ground_state": {"method": "r²SCAN", "program": "dft", "energy_above_hull_meV_per_atom": 16, "magnetic_order": "none"}, "notes_on_the_results": {"notes": ["The free electrons' plasma energy is 2.28 eV (2.6 across c and 1.4 along c). The plasmon is given for light polarised across c, where the crystal conducts best. That polarisation's ε₁ first rises through zero at 0.38 eV, but with an ε₂ of 41 that is too damped to count as a plasmon. The lowest zero that is sharp, or has little loss, is the plasmon at 9.02 eV.", "Up to 8 eV, the mean ε₂ of the transitions between bands has a local peak of 31 at 1.8 eV. For light polarised across c, the ε₂ of the transitions between bands is already over 1 at 0.3 eV, the lowest energy that is looked at, so no onset is given. A clear window, in which it stays under 1 just above the plasmon, is looked for only where the plasmon lies under 5 eV.", "The absorption of a small sphere of it in water has no strong, clear peak between 0.5 and 5 eV, but rises to 76 μm² per μm³ by 5 eV. The sphere's plasmon needs ε₁ near −3.5 and a small ε₂.", "From 4.25 eV to 4.72 eV, ε₁ is negative for one polarisation and positive for another, and that is the widest of several such stretches. But to count as hyperbolic it has to be larger in size than ε₂ in both, and no such range is 0.05 eV wide. Within that stretch it comes nearest at 4.60 eV, where ε is −4.3 + 6.5i across c and 0.85 + 9.4i along c."]}, "run_times": {"this_property": ["r²SCAN single point with independent-particle optics (13 atoms, 256 k-points, 190 bands, k·p interpolation between the k-points): 1.7 min on 4 vCPUs (AMD EPYC)."]}}